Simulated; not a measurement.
{"formula": "Li2In2GeSe6", "space_group": "Cc", "property": "an insulator's gap by self-consistent GW, the same whatever the starting functional", "method": {"name": "QSGW, starting from the crystal as relaxed in r²SCAN+rVV10", "program": "VASP 6.6.1; our DFT code", "as_run": ["QSGW, by VASP on top of our DFT code's G₀W₀, on the structure that r²SCAN+rVV10 relaxed in our DFT code, without spin–orbit coupling or phonons. Starting from HSE06, the levels and orbitals are iterated in both G and the screening."], "by_quantity": ["band gap, least direct gap: QSGW"], "in_general": "Quasiparticle self-consistent GW iterates the levels and orbitals until they reproduce themselves, so it doesn't depend on the starting functional. Its screening lacks the attraction between electrons and holes and is too weak, so its gaps were 0.55 eV wider than measured ones on average over 154 crystals (Großmann and colleagues, 2025). Spin–orbit coupling and phonons, which both narrow gaps, are left out. Our DFT code calculates the first step and VASP the further cycles. Our own scripts extrapolate the first step in plane waves and k-points, add the cycles' change, corrected for their coarse mesh, and interpolate onto denser bands."}, "notes": ["QSGW, by VASP on top of our DFT code's G₀W₀, on the structure that r²SCAN+rVV10 relaxed in our DFT code, without spin–orbit coupling or phonons. Starting from HSE06, the levels and orbitals are iterated in both G and the screening."], "structure": {"cell": {"a": 12.762, "b": 7.449, "c": 12.694, "beta": 110.04}, "sites": [["Li", "4a", 0, 0.1005, 0], ["Li", "4a", 0.211, 0.2947, 0.6676], ["In", "4a", 0.0234, 0.4068, 0.3142], ["In", "4a", 0.3458, 0.0702, 0.0102], ["Ge", "4a", 0.275, 0.2336, 0.2517], ["Se", "4a", 0.0182, 0.2549, 0.4971], ["Se", "4a", 0.1965, 0.2623, 0.0577], ["Se", "4a", 0.2031, 0.9775, 0.3061], ["Se", "4a", 0.2299, 0.4859, 0.3371], ["Se", "4a", 0.3972, 0.2301, 0.6235], ["Se", "4a", 0.4684, 0.2491, 0.3031]], "relaxed_in": "r²SCAN+rVV10", "starting_structure": "a measured one from the Crystallography Open Database"}, "values": {"band_gap_by_QSGW_in_eV": 3.16, "least_direct_gap_by_QSGW_in_eV": 3.16}, "notes_on_the_results": {"notes": ["Band gap by QSGW: 3.16 eV, direct, at Γ.", "Between the two edge states HSE06 gives a gap of 2.16 eV, one step of GW from it gives 2.90 and QSGW gives 3.16.", "Spin–orbit coupling narrows r²SCAN's gap by 0.06 eV, which isn't included."], "on_the_method": {"caveats": ["The numerical error is about ±0.09 eV, its largest part from the first step's extrapolations."], "uncertainty_of_the_calculation": {"band gap": "0.09 eV"}}}, "run_times": {"this_calculation": ["Our DFT code, G₀W₀@HSE06 quasiparticle energies with their ground state (22 atoms, 4 k-points, 1,429 bands, 100 eV screening cutoff): 54 s on 16 vCPUs (Intel Xeon).", "Our DFT code, G₀W₀@HSE06 quasiparticle energies with their ground state (22 atoms, 9 k-points, 1,429 bands, 100 eV screening cutoff): 98 s on 60 vCPUs (AMD EPYC).", "Our DFT code, G₀W₀@r²SCAN quasiparticle energies with their ground state, 2 runs (22 atoms, 1 k-point): 20 s (1,429 bands, 100 eV screening cutoff) and 56 s (1,543 bands, 105 eV screening cutoff) on 4 vCPUs (AMD EPYC).", "Our DFT code, G₀W₀@r²SCAN quasiparticle energies with their ground state (22 atoms, 1 k-point, 2,886 bands, 165 eV screening cutoff): 31 s on 16 vCPUs (AMD EPYC).", "Our DFT code, G₀W₀@r²SCAN quasiparticle energies with their ground state (22 atoms, 1 k-point, 5,554 bands, 260 eV screening cutoff): 2.4 min on 60 vCPUs (AMD EPYC).", "Our DFT code, r²SCAN+rVV10 single point with band energies (22 atoms, 18 k-points, bands at 3 k-points): 24 s on 4 vCPUs (AMD EPYC).", "Our DFT code, r²SCAN single point (22 atoms, 18 k-points): 15 s on 4 vCPUs (AMD EPYC).", "Our DFT code, r²SCAN single point (22 atoms, 75 k-points): 26 s on 16 vCPUs (Intel Xeon).", "Our DFT code, r²SCAN single point with band energies, 2 runs (22 atoms, 18 k-points): 19 s (bands at 15 k-points) and 37 s (bands at 54 k-points) on 16 vCPUs (Intel Xeon).", "Our DFT code, r²SCAN single point with band energies, 2 runs (22 atoms, 18 k-points): 15 s (bands at 1 k-point) and 19 s (bands at 5 k-points) on 4 vCPUs (AMD EPYC).", "Our DFT code, r²SCAN+SOC single point with band energies (22 atoms, 18 k-points, with a search for the band edges over many further k-points): 52 s on 16 vCPUs (Intel Xeon)."]}}